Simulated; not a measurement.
{"formula": "Mg16Al12Ge", "space_group": "R3m", "property": "Bader charges", "method": {"name": "r²SCAN, with Bader's analysis of the density", "program": "our DFT code", "known_error": "In our tests on over 100 crystals, our DFT code's and VASP's mean charges of an element differed by 0.01 e in the median, and by about 0.3 e at most, in perchlorates, where our DFT code's match a calculation with all the electrons."}, "notes": ["Sites are numbered by element in the order of the structure's list, and are given only where an element's atoms differ by 0.05 e or more.", "A Bader charge is not an oxidation state: in a salt it's usually smaller, and in an alloy it also counts how the atoms share the space.", "Our own script averages the atoms' charges, and gives any maximum of the density on a bond between two like atoms of a non-metal or metalloid to those atoms.", "Electrons between the atoms, as in an electride, count as an atom's unless the density has a maximum there."], "caution": "The crystal's structure or ground state is in some doubt; see the notes after the results.", "structure": {"cell": {"a": 14.698, "c": 9.125}, "sites": [["Mg", "3a", 0, 0, 0], ["Mg", "9b", 0.098, 0.902, 0.4924], ["Mg", "9b", 0.1163, 0.8837, 0.8872], ["Mg", "9b", 0.1998, 0.8002, 0.1177], ["Mg", "18c", 0.041, 0.3607, 0.3638], ["Al", "9b", 0.208, 0.792, 0.6084], ["Al", "9b", 0.2704, 0.7296, 0.3733], ["Al", "18c", 0.0007, 0.1851, 0.1842], ["Ge", "3a", 0, 0, 0.3033]], "relaxed_in": "r²SCAN", "starting_structure": "a calculated one from the Materials Project"}, "values": {"mean_charges_e": {"Mg": 1.38, "Al": -1.73, "Ge": -1.29}, "charges_of_unlike_sites_e": {"Mg1": 1.54, "Mg2": 1.42, "Mg3": 1.39, "Mg4": 1.3, "Mg5": 1.37, "Al1": -1.63, "Al2": -1.99, "Al3": -1.65}, "mean_basin_volumes_Å3": {"Mg": 8.2, "Al": 34.1, "Ge": 29.0}}, "ground_state": {"method": "r²SCAN", "program": "our DFT code", "energy_above_hull_meV_per_atom": 48, "magnetic_order": "none"}, "notes_on_the_results": {"notes": ["The remaining notes are on the crystal's structure and ground state.", "Learned potentials relaxed some other structures of this formula and put them higher, and DFT didn't calculate them, so one may still be lower."]}, "run_times": {"this_property": ["Our DFT code, r²SCAN single point with Bader charges (29 atoms, 6×6×6 k-mesh): 50 s on 16 vCPUs (Intel Xeon)."]}}